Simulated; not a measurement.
{"formula": "Ni8SbP2", "space_group": "C2/m", "property": "electric field gradients and quadrupole couplings", "method": {"name": "r²SCAN", "program": "our DFT code", "known_error": "In our tests on 74 crystals, 83 quadrupole couplings of various elements lay typically 10% from the measured ones, and within 25% four times in five, though small ones can be far off."}, "notes": ["The gradients are for atoms at rest. Vzz is the tensor's principal value of largest size. A coupling is the size of eQVzz/h, for the isotope's tabulated quadrupole moment Q (Stone, IAEA, INDC(NDS)-0833, 2021). A site's number counts its element's sites in the structure's order.", "Spin–orbit coupling is left out, which can move the gradients at and beside Sb. In our tests it moved some heavy elements' by next to nothing, and Bi's in Bi₂Se₃ by over half."], "caution": "Some of these results are doubtful; see the notes after them.", "structure": {"cell": {"a": 6.695, "b": 9.934, "c": 4.072, "beta": 106.44}, "sites": [["Ni", "4g", 0, 0.2498, 0], ["Ni", "4i", 0.3939, 0, 0.188], ["Ni", "8j", 0.1971, 0.1307, 0.5896], ["Sb", "2a", 0, 0, 0], ["P", "4h", 0, 0.3192, 0.5]], "relaxed_in": "r²SCAN", "starting_structure": "a calculated one from the Alexandria database"}, "values": {"sites": {"Ni1": {"Vzz_1e21_V_per_m2": -4.29, "asymmetry": 0.36, "isotope": "61Ni", "quadrupole_coupling_size_MHz": 16.8, "highest_NQR_line_MHz": 8.58}, "Ni2": {"Vzz_1e21_V_per_m2": -3.93, "asymmetry": 0.69, "isotope": "61Ni", "quadrupole_coupling_size_MHz": 15.4, "highest_NQR_line_MHz": 8.29}, "Ni3": {"Vzz_1e21_V_per_m2": 2.62, "asymmetry": 0.63, "isotope": "61Ni", "quadrupole_coupling_size_MHz": 10.3, "highest_NQR_line_MHz": 5.47}, "Sb": {"Vzz_1e21_V_per_m2": 11.7, "asymmetry": 0.27, "Vzz_axis": "along c", "isotope": "121Sb", "quadrupole_coupling_size_MHz": 154, "highest_NQR_line_MHz": 45.4}, "P": {"Vzz_1e21_V_per_m2": -1.65, "asymmetry": 0.55}}}, "ground_state": {"method": "r²SCAN", "program": "our DFT code", "energy_above_hull_meV_per_atom": 32, "magnetic_order": "none"}, "notes_on_the_results": {"notes": ["By Löwdin's projections, Sb's p orbital along the axis of Vzz holds 1.24 electrons, and the two across it 1.26 each on average. These counts move charge from anions to cations, so they compare only between sites with like neighbours, and to about 0.03 electron. In our tests an imbalance of under 0.2 electron followed the gradient poorly.", "The gradient at Ni1, Ni2 and Ni3 is less sure than the known error says. In our repeats of gradients over 0.3 × 10²¹ V/m² that passed our other checks, our DFT code's and VASP's sizes differed by over a quarter at 17 of 48 sites of Ni and 12 of 44 of Ir, against 4% of all others.", "At Ni1, Ni2, Ni3 and P, a coarser mesh of k-points may change the gradient by up to a quarter, or by 0.04 × 10²¹ V/m² where it is small."]}, "run_times": {"this_property": ["Our DFT code, r²SCAN single point with electric field gradients, 2 runs (11 atoms): 23 s (720 k-points) and 38 s (1,600 k-points) on 16 vCPUs (AMD EPYC).", "Our DFT code, r²SCAN single point (11 atoms, 720 k-points): 29 s on 16 vCPUs (AMD EPYC).", "Together these used 24 vCPU-minutes."]}}